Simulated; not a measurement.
{"formula": "Ag2Si2O5", "space_group": "Pbcn", "property": "Bader charges", "method": {"name": "r²SCAN, with Bader's analysis of the density", "program": "our DFT code", "known_error": "In our tests on over 100 crystals, our DFT code's and VASP's mean charges of an element differed by 0.01 e in the median, and by about 0.3 e at most, in perchlorates, where our DFT code's match a calculation with all the electrons."}, "notes": ["Sites are numbered by element in the order of the structure's list, and are given only where an element's atoms differ by 0.05 e or more.", "A Bader charge is not an oxidation state: in a salt it's usually smaller, and in an alloy it also counts how the atoms share the space.", "Our own script averages the atoms' charges, and gives any maximum of the density on a bond between two like atoms of a non-metal or metalloid to those atoms.", "The remaining notes are on the crystal's structure and ground state.", "A crystal with this formula and space group has been made, but this one began from another, predicted structure, and needn't have the same arrangement of atoms.", "r²SCAN puts Cu's and Ag's filled d levels too high, so such a compound's gap is typically 0.8 to 1.5 eV too narrow, and can close."], "values": {"mean_charges_e": {"Ag": 0.65, "Si": 3.34, "O": -1.6}, "charges_of_unlike_sites_e": {"O1": -1.69, "O2": -1.47, "O3": -1.68}, "mean_basin_volumes_Å3": {"Ag": 18.8, "Si": 2.8, "O": 16.3}}, "structure": {"cell": {"a": 6.343, "b": 4.921, "c": 16.193}, "sites": [["Ag", "8d", 0.1172, 0.2708, 0.0385], ["Si", "8d", 0.1078, 0.265, 0.8381], ["O", "4c", 0, 0.7966, 0.25], ["O", "8d", 0.0445, 0.1962, 0.5859], ["O", "8d", 0.1749, 0.4142, 0.3432]], "relaxed_in": "r²SCAN", "starting_structure": "a calculated one from the Materials Project"}, "ground_state": {"method": "r²SCAN", "program": "our DFT code", "energy_above_hull_meV_per_atom": 40, "magnetic_order": "none"}, "run_times": {"this_property": ["Our DFT code, r²SCAN single point with Bader charges (36 atoms, 80 k-points): 15 s on 16 vCPUs (Intel Xeon)."]}}